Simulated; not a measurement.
{"formula": "Tb3Au3Sb4", "space_group": "I-43d", "property": "dielectric response", "method": {"name": "r²SCAN perturbation theory, at 0 K", "program": "our DFT code", "known_error": "In our tests against measurements, in r²SCAN, electronic permittivities over 5, in transition metals' compounds, were typically 16% too high (12 crystals), and static ones from 20 to 40 were 16% off (20, mostly measured at room temperature), but no tested crystal had 4f in the core without being an oxide."}, "notes": ["In our tests on crystals that have gaps under 1.5 eV and no Pb or Bi, the electronic permittivity was up to 40% off.", "The indices and the reflectance, at normal incidence, hold well below the gap and above the vibrations, and the polarisability is by Clausius and Mossotti's relation.", "Tensors have x along a and y in the plane of a and b, and a Born tensor is that of the atom at its site's listed position, with a row for each direction of the field.", "The listed frequencies are harmonic, at Γ and transverse, with each degenerate set given once. Stability away from Γ wasn't calculated.", "The static permittivity is for a cell that keeps its shape, so it leaves out any part from a piezoelectric strain.", "The values leave out spin–orbit coupling.", "The remaining notes are on the crystal's structure and ground state.", "Tb is calculated as trivalent, with its 4f electrons held in the core, so their moment and levels are left out. Its PAW file is pslibrary's, regenerated with an added f projector that was set by agreement with VASP.", "The ground state's values with spin–orbit coupling are our DFT code's without it, plus the changes that VASP finds in r²SCAN, since our DFT code can't add it with our PAW files that hold 4f electrons in the core."], "caution": "Some of these results are doubtful; see the notes after them.", "values": {"static_permittivity": 30.4, "electronic_permittivity": 22.8, "ionic_permittivity": 7.55, "refractive_index": 4.78, "principal_refractive_indices": [4.78, 4.78, 4.78], "birefringence": 0.0, "reflectance_below_the_gap": 0.428, "electronic_polarisability_Å3_per_formula_unit": 51.0, "static_permittivity_tensor": [[30.4, 0, 0], [0, 30.4, 0], [0, 0, 30.4]], "electronic_permittivity_tensor": [[22.8, 0, 0], [0, 22.8, 0], [0, 0, 22.8]], "born_charges_e": [{"site": "Tb", "mean": 3.31, "tensor": [[4.44, 0, 0], [0, 2.75, 0.08], [0, -0.08, 2.75]]}, {"site": "Au", "mean": -0.92, "tensor": [[-0.72, 0, 0], [0, -1.02, -0.19], [0, 0.19, -1.02]]}, {"site": "Sb", "mean": -1.79, "tensor": [[-1.79, -0.54, 0.03], [0.03, -1.79, -0.54], [-0.54, 0.03, -1.79]]}], "infrared_active_frequencies_cm-1": [50, 59, 93, 101, 110, 120, 142, 164], "permittivity_that_each_adds": [1.77, 0.69, 0.1, 1.32, 2.38, 1.12, 0.0, 0.17], "other_optical_frequencies_cm-1": [52, 62, 69, 69, 74, 91, 96, 104, 112, 119, 134, 143, 146, 150, 172], "highest_polar_longitudinal_frequency_cm-1": 165}, "structure": {"cell": {"a": 9.904}, "sites": [["Tb", "12a", 0.375, 0, 0.25], ["Au", "12b", 0.875, 0, 0.25], ["Sb", "16c", 0.0871, 0.0871, 0.0871]], "relaxed_in": "r²SCAN", "starting_structure": "a calculated one from the Open Quantum Materials Database"}, "ground_state": {"method": "r²SCAN", "program": "our DFT code", "energy_above_hull_meV_per_atom": 0, "magnetic_order_without_4f_moments": "none"}, "notes_on_the_results": {"notes": ["The k-mesh may be coarse for the vibrations. It wasn't refined further, since a small error in their forces would change the static permittivity by under 4%.", "The least direct gap is only 0.91 eV in r²SCAN, whose gaps are usually too narrow, so the electronic permittivity and the figures that grow with it may be too large. In our tests r²SCAN's ε∞ was 7% above measurement in GaAs, but 29% in Cu₂O, whose band edge has d states.", "Of the 7.55 that the ions add to the mean permittivity, 2.38 comes from the vibration at 110 cm⁻¹ (kinetic energy 70% Tb, 16% Au and 15% Sb), 1.77 from that at 50 cm⁻¹ (56% Au, 34% Tb and 10% Sb) and 1.32 from that at 101 cm⁻¹ (47% Tb, 31% Sb and 22% Au). The polar vibrations' mean frequency, weighted by what each adds and taken over inverse squares, is 75 cm⁻¹.", "The lowest optical vibration's kinetic energy is 56% Au, 34% Tb and 10% Sb, and the highest one's 63% Sb and 37% Au.", "The remaining notes are on the crystal's structure and ground state.", "Without spin–orbit coupling, a narrow gap in r²SCAN of a compound of Sb, Te, Hg or Tl can be too wide as well as too narrow."]}, "run_times": {"this_property": ["Our DFT code, r²SCAN DFPT Γ-point phonons, permittivity and Born charges with their ground state (20 atoms, 4×4×4 k-mesh, 8×8×8 k-mesh for the field's response in a reduced basis): 17 min on 16 vCPUs (Intel Xeon)."]}}